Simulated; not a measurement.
{"material": "amorphous SiO₂/largely crystalline HfO₂ with an oxide layer of Sc, at 3.6×10¹⁴ cations/cm²", "family": "thinner and thicker dipole layers between amorphous silica and largely crystalline hafnia", "design": {"dopant": "Sc", "codopant": null, "share": 50, "cations": 4}, "added_cations_1e14_per_cm2": {"Sc": 3.63}, "method": "Learned potentials made this structure. NEP89 quenched the two films, and PET-MAD relaxed them, and then, with every mass set to 25 u, melted the middle of the stack at 5000 K, held it at 3200 K for 4.5 ps, cooled it to 1400 K in 9 ps and then to 100 K, and relaxed it. r²SCAN at 500 eV (PAW, Γ point, dipole correction) then relaxed it for up to 12 steps, towards 0.12 eV/Å. Atoms tagged 0 stayed where the potentials put them, and those tagged 2 moved as one body. The undoped stacks' and crystalline oxides' values were calculated beforehand in the DFT code, with the same PAW files. A threshold shift is the vacuum step of a blank, which is the same stack with a layer of HfO₂, less this stack's. The blank's layer has as many cations as this one. What HSE06 adds to the blank is taken from a blank with eight. No cell was tested for whether bonds still join the silica to the hafnia.", "check_against_measurements": "At this dose the method failed its check. With La, Al and Y, mean shifts from the blank were 0.165 V off, where predicting no shift gives 0.166, though the three came out in the measured order. From the stack with no layer, which wasn't the check's zero, they were 0.05 V off. The measured values were interpolated or scaled from other doses, and the other elements and quantities are unchecked at this one. Measured with Sc alone, in other stacks: −0.05 V for a whole film of its oxide, with fixed charge taken out (Adachi et al., ECS Transactions 11(4), 157, 2007).", "limits": "There is no silicon channel, gate metal or fixed charge, and the layer was put at the interface by hand. The potentials have no explicit long-range electrostatics. PET-MAD's energies favour large dipoles more than r²SCAN's do, so it probably exaggerates differences between layers. The slab's free faces can set its gap. The melt's height is fixed by an assumed volume for each oxide, which the added thickness mostly repeats.", "note": "This is one small glass. Its step scatters from glass to glass by 0.6 to 1.2 V, depending on the layer, so only the mean of many is a prediction. A state's shares are as the DFT code divides it among the atoms, and another division would give other shares.", "zero_of_the_shifts": "The blank only adds HfO₂ to HfO₂, which should shift nothing, yet its vacuum step lies 0.21 ± 0.05 V from that of the stack with no layer, for an unknown cause. So the zero of these shifts is unsure by about that much, and those from the blank were mostly more negative than the measured ones. This layer's mean shift is negative from the blank and positive from the stack with no layer, so the calculation doesn't show which way it moves a threshold.", "threshold_shift_of_all_cells_V": {"mean": -0.007, "standard_error": 0.067, "cells": 128, "mean_from_the_stack_with_no_layer": 0.206}, "r2SCAN": {"vacuum_step_hafnia_less_silica_eV": -1.249, "slab_gap_eV": 3.704, "highest_filled_state_shares": {"Si": 0.0, "O": 0.96, "Hf": 0.04, "Sc": 0.0}, "lowest_empty_state_shares": {"Si": 0.01, "O": 0.22, "Hf": 0.06, "Sc": 0.71}, "threshold_shift_V": -0.614, "largest_force_left_eV_per_angstrom": 0.094, "dopants": {"Sc": {"effective_coordination_number": 4.75, "oxygen_bond_angstrom": 2.058, "share_of_its_oxygens_on_Si": 0.71, "share_of_its_oxygens_on_Hf": 0.59}}, "Si_O_Si_bridges": 39, "oxygens_on_one_Si": 18, "O_O_bonds": 0}, "structure_from_the_learned_potentials": {"cell_angstrom": [10.5, 10.5, 28.0], "elements": "Si O Si O O O O O O Si O O O O Si Si O Si O Si O O O O Si O Si Si O O Si O O Si Si Si O O O Si O Si O O O Si Si Si Si O O O O O O O O O O O Si Si O O Si O O Si O O O O Hf O O O O O O O O O O O Hf Hf Hf O Hf O O O O O Hf Hf O O Hf O Hf O O O Hf O O O O Hf Hf O O Hf O O O O Hf Hf O O Hf Hf O O Hf O O Hf O O O Hf Hf O O O Hf O Hf O Hf O Sc Sc O O Sc O O O O Sc", "tags": "1110101011001010111000011000011000001001101011011110011011100010000111001111212221121112122211122121222212112221222121112112111221111221122122221111111111", "positions_angstrom": [[4.89, 9.703, 11.762], [10.386, 0.963, 10.512], [7.081, 1.088, 16.25], [9.895, 1.526, 6.403], [6.153, 6.318, 12.907], [2.95, 8.216, 5.681], [1.765, 2.806, 15.97], [3.954, 6.67, 9.106], [8.938, 2.585, 12.58], [0.563, 3.517, 15.113], [7.539, 0.433, 5.635], [5.524, 9.154, 5.606], [1.248, 7.54, 12.109], [8.316, 4.594, 8.047], [7.904, 9.397, 11.698], [4.426, 3.384, 8.929], [3.476, 2.198, 12.984], [7.222, 4.524, 9.244], [2.038, 2.178, 10.762], [0.412, 2.685, 6.946], [1.203, 8.597, 7.592], [1.874, 0.763, 8.57], [1.94, 2.366, 6.53], [6.976, 5.834, 10.222], [7.282, 6.32, 11.735], [10.326, 4.081, 6.381], [7.068, 9.426, 6.076], [8.041, 10.284, 8.676], [0.317, 2.795, 8.575], [5.058, 8.66, 10.523], [3.535, 1.996, 11.362], [9.375, 7.399, 7.626], [2.1, 6.208, 7.175], [9.219, 7.242, 6.009], [4.06, 9.236, 6.336], [2.875, 1.327, 7.38], [0.713, 2.473, 13.852], [3.12, 4.274, 8.6], [8.546, 5.795, 5.684], [7.836, 3.478, 11.918], [6.459, 9.845, 12.425], [1.636, 7.568, 6.402], [7.91, 7.785, 11.591], [5.764, 4.244, 8.576], [5.26, 6.966, 15.352], [5.912, 5.784, 14.466], [8.265, 1.59, 6.512], [3.997, 8.262, 9.345], [1.378, 7.564, 10.524], [4.451, 3.035, 10.513], [7.733, 10.075, 10.235], [0.289, 7.352, 5.476], [3.415, 0.221, 6.337], [9.299, 7.428, 13.958], [2.558, 8.59, 10.045], [9.588, 9.929, 8.34], [7.789, 3.429, 10.301], [6.396, 3.261, 12.537], [8.36, 5.134, 12.338], [7.849, 1.303, 8.09], [10.303, 8.498, 8.39], [2.657, 5.803, 8.65], [1.577, 6.1, 9.829], [7.112, 9.356, 7.708], [8.732, 4.411, 6.503], [4.313, 8.902, 7.887], [8.168, 8.371, 5.475], [0.971, 1.671, 9.595], [4.262, 0.548, 11.114], [10.471, 8.117, 9.94], [4.19, 2.051, 8.026], [7.878, 3.098, 6.01], [0.377, 8.559, 13.519], [9.504, 3.721, 15.66], [3.848, 2.745, 18.222], [4.253, 5.147, 18.931], [0.733, 4.241, 22.524], [6.109, 4.857, 17.243], [4.235, 4.241, 22.524], [0.734, 9.49, 22.525], [9.486, 1.832, 20.515], [4.259, 1.02, 15.068], [6.185, 10.17, 16.587], [7.734, 9.489, 22.524], [9.295, 5.576, 14.308], [4.478, 6.373, 17.2], [2.119, 9.547, 18.205], [4.236, 9.49, 22.524], [2.107, 4.053, 18.41], [5.985, 9.807, 20.705], [5.983, 1.834, 20.515], [9.486, 9.806, 20.704], [1.32, 7.886, 15.048], [4.197, 10.335, 18.736], [2.245, 1.239, 14.682], [2.484, 8.339, 22.095], [4.231, 7.05, 22.462], [0.765, 5.092, 14.662], [9.486, 3.09, 22.097], [8.067, 5.792, 18.806], [4.235, 5.675, 20.994], [7.737, 4.24, 22.525], [7.737, 7.048, 22.465], [4.236, 1.8, 22.472], [1.298, 6.728, 16.614], [2.484, 4.559, 20.706], [2.938, 7.783, 17.342], [0.553, 8.291, 17.82], [9.486, 4.554, 20.702], [5.985, 3.089, 22.098], [9.486, 8.339, 22.096], [7.69, 0.493, 18.984], [0.735, 7.048, 22.469], [4.236, 0.428, 20.999], [2.479, 7.085, 20.511], [7.932, 3.202, 18.382], [0.736, 1.799, 22.47], [6.764, 1.143, 14.642], [5.692, 3.515, 18.64], [9.418, 7.285, 18.47], [2.487, 1.837, 20.517], [8.633, 1.123, 16.602], [8.144, 4.724, 17.118], [2.485, 3.091, 22.099], [0.622, 0.311, 18.871], [8.067, 8.56, 18.187], [9.453, 1.666, 18.405], [5.986, 4.557, 20.707], [5.986, 7.083, 20.513], [6.336, 9.376, 18.518], [0.435, 3.025, 18.299], [0.865, 5.698, 18.792], [6.045, 2.128, 17.008], [7.736, 0.425, 20.997], [0.734, 5.676, 20.995], [1.112, 10.465, 13.637], [5.015, 4.461, 14.618], [7.735, 1.798, 22.467], [0.736, 0.427, 20.998], [9.621, 6.229, 16.622], [7.737, 5.674, 20.995], [9.488, 7.082, 20.513], [5.985, 8.34, 22.095], [2.486, 9.811, 20.708], [5.525, 9.939, 14.522], [5.293, 2.665, 13.994], [2.643, 5.226, 16.831], [9.193, 9.859, 12.562], [4.21, 1.102, 17.172], [7.438, 5.385, 15.079], [4.185, 9.386, 13.173], [2.392, 0.188, 16.594], [5.451, 7.75, 18.073], [10.251, 1.188, 12.443]]}, "structure_after_r2SCAN": {"cell_angstrom": [10.5, 10.5, 28.0], "elements": "Si O Si O O O O O O Si O O O O Si Si O Si O Si O O O O Si O Si Si O O Si O O Si Si Si O O O Si O Si O O O Si Si Si Si O O O O O O O O O O O Si Si O O Si O O Si O O O O Hf O O O O O O O O O O O Hf Hf Hf O Hf O O O O O Hf Hf O O Hf O Hf O O O Hf O O O O Hf Hf O O Hf O O O O Hf Hf O O Hf Hf O O Hf O O Hf O O O Hf Hf O O O Hf O Hf O Hf O Sc Sc O O Sc O O O O Sc", "tags": "1110101011001010111000011000011000001001101011011110011011100010000111001111212221121112122211122121222212112221222121112112111221111221122122221111111111", "positions_angstrom": [[4.843, 9.711, 11.698], [10.388, 0.965, 10.499], [7.106, 1.07, 16.042], [9.895, 1.526, 6.403], [6.143, 6.341, 12.742], [2.95, 8.216, 5.681], [1.809, 2.859, 15.913], [3.954, 6.67, 9.106], [9.015, 2.732, 12.571], [0.609, 3.55, 15.02], [7.539, 0.433, 5.635], [5.524, 9.154, 5.606], [1.231, 7.524, 12.106], [8.316, 4.594, 8.047], [7.869, 9.452, 11.672], [4.426, 3.384, 8.929], [3.5, 2.238, 12.944], [7.218, 4.53, 9.226], [2.041, 2.213, 10.735], [0.412, 2.685, 6.946], [1.203, 8.597, 7.592], [1.874, 0.763, 8.57], [1.94, 2.366, 6.53], [7.011, 5.892, 10.115], [7.313, 6.379, 11.622], [10.326, 4.081, 6.381], [7.068, 9.426, 6.076], [8.041, 10.284, 8.676], [0.317, 2.795, 8.575], [5.06, 8.676, 10.47], [3.533, 2.02, 11.333], [9.375, 7.399, 7.626], [2.1, 6.208, 7.175], [9.219, 7.242, 6.009], [4.06, 9.236, 6.336], [2.875, 1.327, 7.38], [0.77, 2.499, 13.782], [3.12, 4.274, 8.6], [8.546, 5.795, 5.684], [7.865, 3.559, 11.904], [6.402, 9.842, 12.373], [1.636, 7.568, 6.402], [7.913, 7.853, 11.49], [5.764, 4.244, 8.576], [5.382, 7.061, 15.176], [5.946, 5.819, 14.3], [8.265, 1.59, 6.512], [3.98, 8.258, 9.331], [1.369, 7.55, 10.523], [4.478, 3.049, 10.511], [7.703, 10.16, 10.23], [0.289, 7.352, 5.476], [3.415, 0.221, 6.337], [9.233, 7.493, 13.83], [2.548, 8.579, 10.046], [9.588, 9.929, 8.34], [7.756, 3.442, 10.295], [6.449, 3.326, 12.574], [8.389, 5.216, 12.228], [7.849, 1.303, 8.09], [10.303, 8.498, 8.39], [2.657, 5.803, 8.65], [1.575, 6.092, 9.824], [7.112, 9.356, 7.708], [8.732, 4.411, 6.503], [4.313, 8.902, 7.887], [8.168, 8.371, 5.475], [0.974, 1.677, 9.59], [4.221, 0.558, 11.06], [10.468, 8.113, 9.938], [4.19, 2.051, 8.026], [7.878, 3.098, 6.01], [0.333, 8.621, 13.442], [9.553, 3.722, 15.562], [3.905, 2.71, 18.022], [4.275, 5.125, 18.702], [0.749, 4.208, 22.289], [6.145, 4.868, 17.049], [4.25, 4.208, 22.289], [0.75, 9.457, 22.29], [9.502, 1.799, 20.28], [4.279, 0.981, 14.927], [6.156, 10.201, 16.447], [7.75, 9.456, 22.289], [9.34, 5.661, 14.216], [4.519, 6.348, 16.966], [2.155, 9.515, 18.034], [4.251, 9.457, 22.289], [2.15, 3.973, 18.122], [6.001, 9.774, 20.47], [5.999, 1.801, 20.28], [9.501, 9.774, 20.469], [1.199, 7.952, 14.989], [4.219, 10.304, 18.554], [2.263, 1.242, 14.583], [2.499, 8.306, 21.86], [4.247, 7.017, 22.227], [0.803, 5.123, 14.567], [9.501, 3.057, 21.862], [8.086, 5.776, 18.607], [4.251, 5.642, 20.759], [7.752, 4.207, 22.29], [7.753, 7.015, 22.23], [4.252, 1.767, 22.237], [1.337, 6.697, 16.502], [2.5, 4.526, 20.471], [2.969, 7.79, 17.099], [0.595, 8.246, 17.748], [9.501, 4.521, 20.467], [6.001, 3.056, 21.863], [9.501, 8.306, 21.861], [7.695, 0.453, 18.757], [0.75, 7.015, 22.234], [4.252, 0.395, 20.764], [2.495, 7.052, 20.276], [7.925, 3.176, 18.189], [0.751, 1.766, 22.235], [6.776, 1.061, 14.446], [5.732, 3.515, 18.43], [9.387, 7.307, 18.236], [2.502, 1.804, 20.282], [8.661, 1.083, 16.378], [8.167, 4.699, 16.928], [2.5, 3.058, 21.864], [0.629, 0.285, 18.643], [8.047, 8.548, 17.848], [9.478, 1.634, 18.187], [6.002, 4.524, 20.472], [6.001, 7.05, 20.278], [6.333, 9.34, 18.328], [0.432, 2.998, 18.131], [0.925, 5.64, 18.512], [6.072, 2.184, 16.701], [7.752, 0.392, 20.762], [0.75, 5.644, 20.76], [1.123, 10.507, 13.512], [4.986, 4.552, 14.526], [7.75, 1.765, 22.232], [0.752, 0.394, 20.763], [9.598, 6.259, 16.416], [7.753, 5.641, 20.76], [9.504, 7.049, 20.278], [6.0, 8.307, 21.86], [2.502, 9.778, 20.472], [5.508, 9.86, 14.411], [5.317, 2.7, 13.991], [2.717, 5.225, 16.6], [9.137, 9.933, 12.547], [4.274, 1.059, 16.991], [7.464, 5.362, 14.886], [4.122, 9.36, 13.086], [2.413, 0.196, 16.444], [5.418, 7.732, 17.901], [10.229, 1.241, 12.417]]}, "run_times": ["melt and quench of 2 cells with the learned potential PET-MAD, 64 runs (154 atoms): 1,883 to 4,346 s each on 4 vCPUs (AMD EPYC, Intel Xeon).", "r²SCAN relaxation, 128 runs (154 atoms): 101 to 874 s each on 16 vCPUs (AMD EPYC, Intel Xeon).", "HSE06 single point, 4 runs (154 atoms): 328 to 434 s each on 16 vCPUs (AMD EPYC)."]}